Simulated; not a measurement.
{"formula": "SrPdPtAl5", "space_group": "Imm2", "property": "electric field gradients and quadrupole couplings", "method": {"name": "r²SCAN", "program": "our DFT code", "known_error": "These runs use's own PAW data, which differ from the ground state's."}, "notes": ["The gradients are for atoms at rest. Vzz is the tensor's principal value of largest size. A coupling is the size of eQVzz/h, for the isotope's tabulated quadrupole moment Q (Stone, IAEA, INDC(NDS)-0833, 2021). A site's number counts its element's sites in the structure's order.", "Spin–orbit coupling is left out, which can move the gradients at and beside Pt. In our tests it moved some heavy elements' by next to nothing, and Bi's in Bi₂Se₃ by over half.", "At Sr, Pd, Al1, Al2 and Al3, a coarser mesh of k-points may change the gradient by up to a quarter, or by 0.04 × 10²¹ V/m² where it is small.", "We haven't compared a gradient at Pt with measurement, so the known error doesn't cover it."], "caution": "Some of these results are doubtful; see the notes after them.", "structure": {"cell": {"a": 4.114, "b": 7.338, "c": 10.038}, "sites": [["Sr", "2a", 0, 0, 0], ["Pd", "2b", 0, 0.5, 0.2378], ["Pt", "2b", 0, 0.5, 0.7621], ["Al", "2b", 0, 0.5, 0.001], ["Al", "4d", 0, 0.1878, 0.3422], ["Al", "4d", 0, 0.1891, 0.6543]], "relaxed_in": "r²SCAN", "starting_structure": "a calculated one from the Open Quantum Materials Database"}, "values": {"sites": {"Sr": {"Vzz_1e21_V_per_m2": 7.25, "asymmetry": 0.21, "isotope": "87Sr", "quadrupole_coupling_size_MHz": 53.5, "highest_NQR_line_MHz": 8.88}, "Pd": {"Vzz_1e21_V_per_m2": -0.59, "asymmetry": 0.08, "isotope": "105Pd", "quadrupole_coupling_size_MHz": 9.42, "highest_NQR_line_MHz": 2.82}, "Pt": {"Vzz_1e21_V_per_m2": -1.66, "asymmetry": 0.57, "Vzz_axis": "along c (towards a neighbouring Al)"}, "Al1": {"Vzz_1e21_V_per_m2": -5.21, "asymmetry": 0.14, "isotope": "27Al", "quadrupole_coupling_size_MHz": 18.5, "highest_NQR_line_MHz": 5.52}, "Al2": {"Vzz_1e21_V_per_m2": 1.91, "asymmetry": 0.81, "isotope": "27Al", "quadrupole_coupling_size_MHz": 6.78, "highest_NQR_line_MHz": 1.85}, "Al3": {"Vzz_1e21_V_per_m2": -1.92, "asymmetry": 0.76, "isotope": "27Al", "quadrupole_coupling_size_MHz": 6.79, "highest_NQR_line_MHz": 1.87}}}, "ground_state": {"method": "r²SCAN", "program": "our DFT code", "energy_above_hull_meV_per_atom": 12, "magnetic_order": "none"}, "notes_on_the_results": {"notes": ["By Löwdin's projections in our DFT code, Pt's d orbitals hold 9.03 electrons, and dxy + dx²−y² − (dxz + dyz)/2 − dz² is −0.01, with z along the axis of Vzz. These counts move charge from anions to cations, so they compare only between sites with like neighbours, and to about 0.03 electron. A positive imbalance makes Vzz more positive, but uneven p orbitals, which aren't counted, often outweigh it.", "The gradient at Pd and Pt is what is left of large parts that cancel. In our repeats of gradients over 0.3 × 10²¹ V/m² that passed our other checks, our DFT code's and VASP's sizes differed by over a quarter at 3 of 36 sites of Pd.", "Where the asymmetry is near 1, Vzz's sign and axis say little."]}, "run_times": {"this_property": ["Our DFT code, r²SCAN single point with electric field gradients (8 atoms, 2,560 k-points): 2.2 min on 4 vCPUs (Intel Xeon).", "Our DFT code, r²SCAN single point with electric field gradients on a coarser k-mesh as a check (8 atoms, 1,536 k-points): 49 s on 4 vCPUs (Intel Xeon).", "Our DFT code, r²SCAN single point (8 atoms, 576 k-points): 16 s on 4 vCPUs (AMD EPYC).", "Together these used 13 vCPU-minutes."]}}